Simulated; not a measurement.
{"formula": "LaSc4Ag5", "space_group": "P4/mmm", "property": "orbital make-up of the electronic states", "method": {"name": "r²SCAN, with Löwdin's projections of the states", "program": "our DFT code", "known_error": "In our tests on 61 crystals, our DFT code and VASP agreed within 0.05 eV on a centre and 1 point on a share nine times in ten, but another choice of orbitals often changes a share by 10 to 60% of itself, and typically moves a centre by 0.1 eV, or by 0.3 for an early metal's d and 0.7 for a metal's p."}, "notes": ["Our DFT code projects the states on free atoms' orbitals, made orthogonal by Löwdin's method, and our own script averages over energy, so counts and shares are approximate.", "A shell's centre is the mean energy of the middle 80% of its filled states, over all its element's atoms, and its marks are the means around their 10% and 90% points. Its count includes its share of the bonds, so a formally empty shell has one too.", "Energies are from the Fermi level, and states are counted down to −12 eV, or −17 for La 5d and Sc 3d. A shell may have gaps between its marks, so its centre is a mean and needn't be a level. Weight in a distant band can pull a mark far out, and the centre too.", "Densities of states are of both spins, and are converged to about 5%, except beside narrow peaks and in dips. Those at the Fermi level are averaged over about 0.1 eV, so beside a steep edge they take in its tail.", "The rest of the states lies in shells that aren't named, such as most elements' outer s, or in no orbital, as between the atoms. Most metals' empty p shells aren't projected on, so their neighbours' counts and shares take in part of that weight.", "The d shells of La and Sc are wide enough to take in part of the neighbours' states, so their weight in the filled states and at the Fermi level can be too high.", "The f shell of La is empty in the free atom, so its count is mixed in from other states, and its weight in the filled states and at the Fermi level depends much on the projection."], "structure": {"cell": {"a": 3.452, "c": 17.806}, "sites": [["La", "1a", 0, 0, 0], ["Sc", "2g", 0, 0, 0.2158], ["Sc", "2g", 0, 0, 0.4051], ["Ag", "1d", 0.5, 0.5, 0.5], ["Ag", "2h", 0.5, 0.5, 0.1276], ["Ag", "2h", 0.5, 0.5, 0.3094]], "relaxed_in": "r²SCAN", "starting_structure": "a calculated one from the Alexandria database"}, "values": {"filled_shells": {"La 5d": {"electrons_per_atom": 2.5, "centre_eV": -1.51, "lower_mark_eV": -4.8, "upper_mark_eV": -0.2}, "La 4f": {"electrons_per_atom": 0.2, "centre_eV": -1.29, "lower_mark_eV": -5.1, "upper_mark_eV": -0.1}, "Sc 3d": {"electrons_per_atom": 1.8, "centre_eV": -1.76, "lower_mark_eV": -5.4, "upper_mark_eV": -0.2}, "Ag 4d": {"electrons_per_atom": 9.7, "centre_eV": -5.3, "lower_mark_eV": -5.8, "upper_mark_eV": -4.7}}, "states_at_the_fermi_level_per_eV_per_atom": 0.71, "mean_states_per_eV_per_atom_in_ranges_from_the_fermi_level": {"−1.5 to 0 eV": 0.6, "−0.3 to 0 eV": 0.76, "0 to 0.3 eV": 0.81, "0 to 1.5 eV": 1.15}, "shares_at_the_fermi_level_percent": {"Sc 3d": 49, "La 5d": 19, "Ag 4d": 4, "La 4f": 2, "the rest": 26}, "states_at_the_fermi_level_per_eV_per_atom_of_its_element": {"La 5d": 1.32, "La 4f": 0.13, "Sc 3d": 0.87, "Ag 4d": 0.062}}, "ground_state": {"method": "r²SCAN", "program": "our DFT code", "energy_above_hull_meV_per_atom": 10, "magnetic_order": "none"}, "notes_on_the_results": {"notes": ["Within 1.5 eV of the Fermi level the density of states, per eV and atom and averaged over about 0.1 eV, is highest (1.81) at +0.55 eV. It stays above half of that from +0.23 to +0.78 eV. Within 1.5 eV of the Fermi level it is lowest (0.23) at the lower end of that range."]}, "run_times": {"this_property": ["Our DFT code, r²SCAN single point with density of states (10 atoms, 300 k-points, 1,444-point k-mesh for the density of states): 22 s on 16 vCPUs (AMD EPYC)."]}}